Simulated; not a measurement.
{"formula": "Bi12TiO20", "space_group": "I23", "property": "relaxed structure and ground state", "method": {"name": "r²SCAN", "program": "dft", "spin_orbit_shift_from": {"band gap": "r²SCAN+SOC", "formation energy": "r²SCAN+SOC"}, "in_general": "The crystal is relaxed with density functional theory in a plane-wave PAW code, using r²SCAN, a meta-GGA functional, with spin. DFT starts from a learned potential's guess (PET-MAD or PET-OMat) where that lies near the starting structure, and from the starting structure too where the guess goes far. A few collinear magnetic orders are tried wherever a moment survives, and the relaxation keeps the starting symmetry unless such an order lowers it. All this is at 0 K, for perfectly ordered crystals, without zero-point energy, spin–orbit coupling, a Hubbard U or long-range dispersion forces.", "caveats": ["The edges weren't searched for, so the gap with spin–orbit coupling may be narrower."]}, "values": {"volume_Å3_per_atom": 16.16, "density_g_per_cm3": 8.96, "formation_energy_eV_per_atom": -1.485, "cohesive_energy_eV_per_atom": 4.18, "band_gap_eV": 2.86, "least_direct_gap_eV": 3.26, "formation_energy_with_spin_orbit_eV_per_atom": -1.329, "band_gap_with_spin_orbit_eV": 2.57, "magnetic_order": "none"}, "structure": {"cell": {"a": 10.217}, "sites": [["Bi", "24f", 0.0159, 0.1769, 0.3189], ["Ti", "2a", 0, 0, 0], ["O", "8c", 0.1932, 0.1932, 0.1932], ["O", "8c", 0.3967, 0.3967, 0.3967], ["O", "24f", 0.0125, 0.3667, 0.7478]], "relaxed_in": "r²SCAN", "starting_structure": "a calculated one from the Materials Project", "before_relaxation": {"space_group": "I23", "cell": {"a": 10.18}, "sites": [["Bi", "24f", 0.0148, 0.1766, 0.3195], ["Ti", "2a", 0, 0, 0], ["O", "8c", 0.1941, 0.1941, 0.1941], ["O", "8c", 0.3961, 0.3961, 0.3961], ["O", "24f", 0.0114, 0.3679, 0.7515]]}}, "notes_on_the_results": {"notes": ["Relaxed Bi₁₂TiO₂₀: space group I23, 33 atoms in the primitive cell, 16.16 Å³ per atom, 8.96 g/cm³", "Neighbours: Bi has 5 O (3 at 2.08 to 2.23 and 2 at 2.60 to 2.63 Å) [1 more O at 3.13 Å]. Ti has 4 O at 1.83 Å [TiO₄ tetrahedron]. O1 has 3 Bi at 2.23 Å. O2 has 1 Ti at 1.83 Å and 3 Bi at 2.63 Å. O3 has 3 Bi (1 at 2.08, 1 at 2.22 and 1 at 2.60 Å, the nearest two 120° apart). The shortest Bi–Bi distance is 3.63 Å and Bi–Ti 3.73 Å.", "Formation energy: −1.485 eV per atom, from rhombohedral Bi (space group R-3m), ω-Ti (space group P6/mmm, lower in r²SCAN than its usual form) and O₂ molecules.", "Magnetism: no moments survive from a start with parallel spins.", "Band gap (r²SCAN): 2.86 eV, indirect, from Γ to H. The least direct gap is 3.26 eV, at a point near k = (0.59, 0.03, 0). Here k is in the reciprocal axes of the conventional cell.", "Band gap in r²SCAN, with spin–orbit coupling: 2.57 eV, against 2.86 eV without it. The edges weren't searched for, so the gap with it may be narrower. With it the least direct gap is 2.84 eV.", "In r²SCAN the coupling raises the formation energy by 0.156 eV per atom, to −1.329."]}, "run_times": {"this_calculation": ["The learned potential PET-MAD, first guess at the structure, which DFT may not use (33 atoms): 13 s on 4 vCPUs (AMD EPYC).", "r²SCAN single point, 2 runs (33 atoms, 3×3×3 k-mesh): 19 s and 59 s (spin-polarised) on 4 vCPUs (Intel Xeon 6975P-C).", "r²SCAN relaxation (33 atoms, 3×3×3 k-mesh, 8 steps): 65 s on 4 vCPUs (AMD EPYC 9R45).", "r²SCAN relaxation (33 atoms, 5×5×5 k-mesh, 2 steps): 21 s on 16 vCPUs (AMD EPYC).", "r²SCAN single point with band energies (33 atoms, 3×3×3 k-mesh, bands at 25 k-points): 4 s on one H100 GPU.", "r²SCAN single point with band energies (33 atoms, 3×3×3 k-mesh, bands at 37 k-points): 33 s on 16 vCPUs (AMD EPYC).", "r²SCAN single point with band energies (33 atoms, 3×3×3 k-mesh, bands at 19 k-points): 61 s on 4 vCPUs (Intel Xeon 6975P-C).", "r²SCAN+SOC single point with band energies (33 atoms, 3×3×3 k-mesh, bands at 10 k-points): 1.8 min on 16 vCPUs (AMD EPYC).", "Together these used 58 vCPU-minutes and 4 s of an H100."]}}